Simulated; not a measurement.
{"formula": "KMgIrCl6", "space_group": "P-31c", "property": "effective masses", "method": {"name": "r²SCAN+rVV10 without spin–orbit coupling or phonons, as the bare bands' conductivity masses, averaged over each edge's carriers at 300 K", "program": "The DFT code and BoltzTraP2 26.3.1"}, "notes": ["A carrier's mass is the harmonic mean over directions.", "The distance to the next band is the least at one k-point, among the states within 0.1 eV of the edge.", "Spin–orbit coupling on its heavy atoms can change the masses markedly.", "Coordinates of k are in the reciprocal axes of the conventional cell.", "The remaining notes are on the crystal's structure and ground state.", "In our tests on compounds of Rh, Ir, Pd, Pt or Au with oxygen or a halogen, the gap in r²SCAN+rVV10 was typically 30 to 50% narrower than HSE06's, which may itself be too wide.", "With spin–orbit coupling a gap in r²SCAN+rVV10 is usually too narrow, so it needn't be nearer the real one than the gap without."], "caution": "Some of these results are doubtful; see the notes after them.", "structure": {"cell": {"a": 6.256, "c": 13.751}, "sites": [["K", "2b", 0, 0, 0], ["Mg", "2c", "1/3", "2/3", 0.25], ["Ir", "2d", "2/3", "1/3", 0.25], ["Cl", "12i", 0.0166, 0.37, 0.651]], "relaxed_in": "r²SCAN+rVV10", "starting_structure": "a calculated one from the Alexandria database"}, "values": {"electron_mass_mₑ": 14, "electron_masses_by_direction_mₑ": {"in the ab plane": 11, "along c": 39}, "electron_density_of_states_mass_mₑ": 22, "effective_density_of_conduction_states_at_300_K_per_cm3": 2.5e+21, "conduction_bottom_at": "near k = (0.29, 0.24, 0.22)", "distance_to_the_next_conduction_band_eV": 0.0, "hole_mass_mₑ": 8.0, "hole_masses_by_direction_mₑ": {"in the ab plane": 6.5, "along c": 14}, "hole_density_of_states_mass_mₑ": 16, "effective_density_of_valence_states_at_300_K_per_cm3": 1.6e+21, "valence_top_at": "near k = (0.49, 0, 0.27)", "distance_to_the_next_valence_band_eV": 0.0}, "ground_state": {"method": "r²SCAN+rVV10", "program": "dft", "energy_above_hull_meV_per_atom": 26, "magnetic_order": "none"}, "notes_on_the_results": {"notes": ["HSE06 puts the conduction bottom near k = (0.25, 0.25, 0), so the electrons' masses may differ from these."], "on_the_method": {"known_error": "We have no test on bands as narrow as its electrons' and holes', whose masses depend strongly on the functional, and whose real carriers often hop as small polarons."}}, "run_times": {"this_property": ["r²SCAN+rVV10 single point with band energies, 5 runs (18 atoms, 32 k-points): from 10 s (bands at 20 k-points) to 41 s (bands at 320 k-points) on 16 vCPUs, summing to 1.9 min.", "r²SCAN+rVV10 single point with band energies (18 atoms, 32 k-points, bands at 2 k-points): 13 s on 4 vCPUs (Intel Xeon).", "BoltzTraP2, band interpolation and Boltzmann transport (18 atoms, 10 bands, 256 irreducible k-points): 4 s on 4 vCPUs (Intel Xeon).", "Together these used 31 vCPU-minutes."]}}